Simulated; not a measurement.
{"formula": "KSnPS4", "space_group": "P2_1/c", "property": "point defect", "of": {"defect": "F on S's site", "site": ["S", "4e", 0.3886, 0.75, 0.8494]}, "method": {"name": "r²SCAN supercell at one k-point, searched from several starting structures in PBEsol, corrected for its size, and set against HSE06's band edges", "program": "VASP 6.6.1, with our DFT code for the band edges and the permittivity, and pydefect 0.10.1 for the correction", "known_error": "Twenty donors' levels were 0.15 eV from measured ones on average, but the seven deeper than 0.1 eV were 0.4 off and the worst 1.4; formation energies were 0.5 eV off for Schottky and Frenkel pairs, nearly all in halides, and a like calculation of neutral oxygen vacancies was 0.8 eV off."}, "notes": ["The remaining notes are on the crystal's structure and ground state.", "The gap in r²SCAN is typically 20 to 30% too narrow, by our tests."], "caution": "Some of these results are doubtful; see the notes after them.", "values": {"host_band_gap_eV": 2.56, "stable_charges": [1, -1], "transition_levels": [{"charges": "+1/-1", "above_valence_band_eV": 1.26, "below_conduction_band_eV": 1.3}], "formation_energy_with_fermi_level_at_valence_band_top_eV": {"+1": -0.45, "-1": 2.06}, "formation_energy_with_fermi_level_in_mid_gap_eV": 0.78, "growth_for_these_energies": {"favours_the_defect": "most", "chemical_potentials_from_elements_at_0_K_eV": {"F": -3.61, "S": -0.56}, "in_equilibrium_with": ["elemental P", "solid K₄P₂S₆ from the Materials Project", "solid SnS from the Materials Project", "solid KPF₆ from the Materials Project"]}}, "structure": {"cell": {"a": 6.928, "b": 12.227, "c": 11.417, "beta": 128.96}, "sites": [["K", "4e", 0.1074, 0.1049, 0.3716], ["Sn", "4e", 0.299, 0.6285, 0.6148], ["P", "4e", 0.3437, 0.1621, 0.1336], ["S", "4e", 0.1293, 0.2354, 0.6458], ["S", "4e", 0.127, 0.0833, 0.9276], ["S", "4e", 0.3886, 0.75, 0.8494], ["S", "4e", 0.4911, 0.5466, 0.1963]], "relaxed_in": "r²SCAN", "starting_structure": "a measured one from the Crystallography Open Database"}, "ground_state": {"method": "r²SCAN", "program": "our DFT code", "energy_above_hull_meV_per_atom": 0, "magnetic_order": "none"}, "notes_on_the_results": {"notes": ["Charges from +1 to −1 were calculated, in a supercell of 56 atoms whose images lie 11.1 Å apart. There, at one mean-value k-point, away from Γ, VASP relaxed 13 defect structures with PBEsol, and then, with r²SCAN, the best at each charge that the defect held. A relaxation stops, often at its first step in the second functional, once it is predicted to gain under 4 meV more in the first or 8 meV in the second, and that gain is counted. One that runs out of steps may have up to 50 meV left. The size correction (after Kumagai and Oba) uses a static permittivity of 7 to 31 by axis. Of three sites it is on the one that is lowest at a charge of +1, by 0.11 and 0.12 eV in PBEsol. Its other charges were started only there, and on another site its levels may differ. Of the four sites that S has, only three were calculated.", "Aligned by the mean electrostatic potential, HSE06's valence-band top lies 0.25 eV below r²SCAN's, and its conduction-band bottom 0.19 eV above r²SCAN's, whose gap is 2.12 eV with the supercell's settings. These values leave out spin–orbit coupling, which narrows the ground state's gap by 0.02 eV. Unless it is said below, a deep level stays put while those edges move, so its depth changes by that edge's shift.", "The level (+1/−1) takes more than one electron at once (negative U), and there the charge 0 lies 0.34 eV higher with its hole self-trapped (and its self-interaction taken out).", "At a charge of +1, it has 1 P at 1.62 Å, where S had 1 P at 2.04 Å and 1 Sn at 2.77 Å (of which 1 Sn is now 3.58 Å away), and lies 0.7 Å off the site. At a charge of −1, it has 1 Sn at 2.10 Å and 2 K at 2.70 Å, where S had 1 P at 2.04 Å and 1 Sn at 2.77 Å (of which 1 P is now 3.48 Å away), and lies 1.9 Å off the site.", "The following capture's numbers are only for information, and aren't settled, since one of its two states is never stable. At a charge of 0 the defect can capture an electron from the conduction-band bottom, which frees 1.64 eV. The atoms then move, by 5.4 amu^½ Å in mass-weighted distance, and give 1.03 eV to phonons, so the emission peaks at 0.61 eV. Of that relaxation, 0.25 eV is the correction for the cell's size, mostly for the ions' polarisation beyond it. The motion and its forces are only those within the cell. By the forces that set off that motion, the phonons' mean energy is 39 meV, and so the Huang–Rhys factor is 26. That makes the band 0.47 eV wide at half its height in the cold, and 0.59 eV at 300 K. The two states' parabolas cross 0.09 eV up, which is the classical barrier to capture without light. Any error in HSE06's gap passes into these energies. This capture is at the level (0/−1), 0.92 eV above the valence-band top and 1.64 eV below the conduction-band bottom. That isn't among the levels above, since the state at a charge of 0 misses being stable by 0.34 eV where it comes nearest. In that state the hole traps itself. 34% of its orbital is on one P, with 50% in all on three S nearby. The P's 3 bonds to S, of 2.10 to 2.13 Å, shorten by 0.08 Å. The P moves 0.28 Å relative to those neighbours.", "With the Fermi level at the valence-band top, the formation energy is 1.14 eV at a charge of 0. By these runs that charge is never stable.", "F₂ is taken as no richer than at 1000 K and 1 bar, and all else is at 0 K. With the Fermi level less than 0.45 eV above the valence-band top, or less than 0.50 eV below the conduction-band bottom, its energy is below zero, so it would form until it had pushed the Fermi level back.", "Only the nearest neighbours are listed, so longer bonds may be left out. HSE06 often makes so wide a gap too narrow, by a few tenths of an eV or, in the widest, by over 2 eV, so levels may lie further from one edge or both than is given, and one just inside the true gap may be missed. The edges' error also passes into the formation energies of charged states, and of those with a shallow or localised carrier.", "The remaining notes are on the crystal's structure and ground state.", "Its volume ends 8% larger than in the measured structure from which it began, which is beyond the usual error."]}, "run_times": {"this_property": ["Our DFT code, r²SCAN single point (28 atoms, 12 k-points): 18 s on 4 vCPUs (Intel Xeon 6975P-C).", "Our DFT code, HSE06 single point with band energies (28 atoms, 12 k-points, bands at 1 k-point): 3.4 min on 32 vCPUs (Intel Xeon).", "Our DFT code, r²SCAN single point with band energies (28 atoms, 45 k-points, bands at 4 k-points): 25 s on 4 vCPUs (AMD EPYC 9R45).", "Our DFT code, r²SCAN DFPT Γ-point phonons, permittivity and Born charges with their ground state (28 atoms, 24 k-points, further k-points of its own for the field's response): 8 s on one H100 GPU.", "Our DFT code, r²SCAN DFPT Γ-point phonons with their ground state (28 atoms, 84 k-points): 4.1 min on 16 vCPUs (AMD EPYC).", "pydefect, finite-size charge corrections, 16 runs: 2 to 3 s each on 4 vCPUs, summing to 39 s.", "Its runs, timed or not, include those on the perfect crystal, and any on an element, but not those behind its hull of competing phases."]}}